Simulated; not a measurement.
{"series": "Sr at charge 0 in amorphous films", "what_changes": "the film", "about": "These values are gathered from the members' own records, and the series may have further members that aren't given here. A pair of members is compared in the methods that have both. The methods disagree on it if two put it in opposite orders, each by more than any stated margin, and it's otherwise too close to tell if one is within that margin. Signs are counted likewise. A percentage is null where the mean size is within the margin. Agreement between methods doesn't show that they're right.", "quantities": [{"quantity": "the barrier to moving 10 Å from the lowest site, in eV", "methods_and_checks": ["Plane-wave PAW DFT, at Γ, as means over one to four periodic amorphous cells. The cells were quenched by a learned potential, or built by bond switching with an assumed chemistry and annealed by one, and then relaxed by DFT. r²SCAN found the structures. The other methods are single points at its lowest sites and its one or two highest tops, and may themselves prefer others. DD-PBE0 is PBE0 with 1/ε∞ of exact exchange. The guest is one added atom, and a charge is the whole cell's. The barriers missed their check, as singly charged ions' barriers in SiO₂ and As₂Se₃ were about a quarter too low, and most other films and charges are unchecked. Cells scatter by about 20%, and barriers over 2.8 eV are usually too high, as lower chains are missed."], "members": [{"member": "amorphous As₂Se₃", "note": "Some have doubts on their state or path.", "r²SCAN": 1.25, "r²SCAN+rVV10": 1.25, "PBEsol": 0.81, "HSE06": 1.29, "DD-PBE0": 1.16}, {"member": "amorphous GeSe", "r²SCAN": 1.22, "PBEsol": 1.12, "HSE06": 1.19}, {"member": "amorphous GeSe₂", "note": "Some have doubts on their state or path.", "r²SCAN": 1.33, "r²SCAN+rVV10": 1.33, "PBEsol": 1.17, "HSE06": 1.37, "DD-PBE0": 1.34}, {"member": "amorphous GeS₂", "note": "Some have doubts on their state or path.", "r²SCAN": 1.51, "r²SCAN+rVV10": 1.5, "PBEsol": 1.36, "HSE06": 1.62, "DD-PBE0": 1.62}, {"member": "amorphous Ge₂As₃Se₅", "note": "Some have doubts on their state or path.", "r²SCAN": 1.82, "PBEsol": 1.5, "HSE06": 1.8, "DD-PBE0": 1.75}, {"member": "amorphous SiBCN with 8% H", "note": "Some have doubts on their state or path.", "r²SCAN": 2.54, "r²SCAN+rVV10": 2.51, "PBEsol": 2.38, "HSE06": 2.59, "DD-PBE0": 2.61}, {"member": "amorphous SiOCN with 11% H", "note": "Some have doubts on their state or path.", "r²SCAN": 2.56, "r²SCAN+rVV10": 2.56, "PBEsol": 2.42, "HSE06": 2.55, "DD-PBE0": 2.58}, {"member": "amorphous Si₂N₂O", "note": "Some have doubts on their state or path.", "r²SCAN": 4.33, "r²SCAN+rVV10": 4.35, "PBEsol": 4.12, "HSE06": 4.26, "DD-PBE0": 4.24}, {"member": "amorphous Si₃N₄", "note": "Some have doubts on their state or path.", "r²SCAN": 6.93, "r²SCAN+rVV10": 6.94, "PBEsol": 6.32, "HSE06": 6.77, "DD-PBE0": 6.78}, {"member": "amorphous Si₄O₅N₂", "note": "Some have doubts on their state or path.", "r²SCAN": 2.78, "r²SCAN+rVV10": 2.8, "PBEsol": 2.55, "HSE06": 2.76, "DD-PBE0": 2.84}, {"member": "hydrogenated amorphous silicon carbide (SiC:H) with 42% H", "note": "Some have doubts on their state or path.", "r²SCAN": 2.78, "r²SCAN+rVV10": 2.76, "PBEsol": 2.62, "HSE06": 2.91}, {"member": "hydrogenated amorphous silicon carbonitride (SiCN:H) with 21% H", "note": "Some have doubts on their state or path.", "r²SCAN": 3.4, "r²SCAN+rVV10": 3.41, "PBEsol": 3.14, "HSE06": 3.4, "DD-PBE0": 3.39}, {"member": "hydrogenated amorphous silicon carbonitride (SiCN:H) with 39% H", "note": "Some have doubts on their state or path.", "r²SCAN": 2.63, "r²SCAN+rVV10": 2.63, "PBEsol": 2.55, "HSE06": 2.64, "DD-PBE0": 2.66}, {"member": "hydrogenated amorphous silicon nitride (SiN:H) with 20% H", "note": "Some have doubts on their state or path.", "r²SCAN": 3.28, "r²SCAN+rVV10": 3.31, "PBEsol": 3.02, "DD-PBE0": 3.22}, {"member": "silicon-rich hydrogenated amorphous silicon nitride (SiN:H) with 13% H", "note": "Some have doubts on their state or path.", "r²SCAN": 3.28, "r²SCAN+rVV10": 3.28, "PBEsol": 2.9, "DD-PBE0": 3.19}]}]}